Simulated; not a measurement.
{"material": "amorphous Ti₀.₇Hf₀.₃O₁.₇₁N₀.₁₉ on 4H-SiC", "family": "amorphous insulators on GaN and silicon carbide", "design": {"channel": "4H-SiC", "host": "Ti", "guest": "Hf", "share": 0.3, "nitrogen": 0.1}, "what": "one periodic stack of amorphous Ti₀.₇Hf₀.₃O₁.₇₁N₀.₁₉ and 4H-SiC(0001), with two interfaces", "formula": "Hf10Ti23C120H24N8O66Si120", "method": "Quenched from the melt with the learned potential PET-MAD, and partly relaxed in r²SCAN with the channel's inner planes held. The barriers use this stack's line-up, HSE06 edges for the channel, and dielectric-dependent PBE0 edges for the vibrating glass. The channel is two mirrored halves, whose backs are capped with hydrogen and face each other across a gap.", "check_against_measurements": {"summary": "Barriers for holes were compared with 18 photoemission values from three groups, mostly of simple oxides on GaN. A change of insulator within one group's values was 0.63 eV off, against 1.03 eV for predicting no change, but among the metal oxides alone it was hardly better than predicting no change. Barriers for electrons failed the same check (1.6 eV off, no better than no change), and oxynitrides, the interface's own dipole and the other properties are unchecked.", "properties": {"barrier for holes": {"bar": "missed, with an error in a change of 0.63 eV, where 0.5 was allowed and predicting no change gives 1.03", "least_change_taken_as_resolved": "0.65 eV"}}, "failed": {"barrier for electrons": "an error in a change of 1.63 eV, against a bar of 0.50 and 1.60 for predicting no change"}}, "known_limit": "Against 12 measured cases on GaN and SiC, ten of this method's conduction edges were within about 0.8 eV, as often high as low. MgO's was about 3 eV too low, and that of an oxide of Al and Ti 1.5 eV too high. So a change in the barrier for electrons between insulators was no better than predicting none.", "caveats": ["By our own rule, a cell is partly crystallised if its cations' strongest Bragg peak is over half a perfect crystal's. Glassy ones have 0.15 to 0.4 of it, and some lie between.", "The hybrid's gaps of these glasses can miss those of real films by about 2 eV either way. Silica's is 9.9 eV against a measured 8.9 (Afanas'ev and Stesmans, 2000), and MgO's barriers on GaN are 2.3 eV for holes and 0.1 for electrons, against a measured 1.2 and 2.8 (Supardan and colleagues, 2019)."], "quench_ps": 13.8, "partly_crystallised": false, "strongest_bragg_peak_of_the_cations": 0.233, "barriers_ev": {"electrons": -0.432, "holes": 1.538}, "r2scan_gap_at_one_k_point_ev": 1.52, "largest_force_left_ev_angstrom": 0.063, "structure_from_learned_potential": {"lattice_angstrom": [[9.228, 5.328, 0.0], [-9.228, 5.328, 0.0], [0.0, 0.0, 43.279]], "sites_fractional": [["Si", 0.9995, 0.5048, 0.6336], ["Si", 0.1677, 0.8347, 0.634], ["Si", 0.996, 0.9994, 0.6332], ["Si", 0.1635, 0.3342, 0.6327], ["Si", 0.3348, 0.6712, 0.6335], ["Si", 0.3348, 0.1726, 0.633], ["Si", 0.4972, 0.5019, 0.6324], ["Si", 0.6662, 0.8337, 0.6326], ["Si", 0.4993, 0.0035, 0.6343], ["Si", 0.6675, 0.3363, 0.6327], ["Si", 0.8345, 0.6684, 0.6339], ["Si", 0.8331, 0.1682, 0.6328], ["C", 0.1679, 0.6693, 0.6189], ["C", 0.3329, 0.0031, 0.6196], ["C", 0.1651, 0.1673, 0.6191], ["C", 0.3305, 0.5019, 0.6186], ["C", 0.5007, 0.8375, 0.619], ["C", 0.5005, 0.337, 0.6182], ["C", 0.6665, 0.6668, 0.6188], ["C", 0.8315, 0.0006, 0.6181], ["C", 0.6657, 0.1676, 0.619], ["C", 0.8333, 0.5024, 0.6186], ["C", 0.0014, 0.8352, 0.6192], ["C", 0.9991, 0.3369, 0.619], ["Si", 0.1668, 0.6671, 0.5752], ["Si", 0.3331, 0.0003, 0.5754], ["Si", 0.1663, 0.1665, 0.5752], ["Si", 0.3326, 0.5004, 0.575], ["Si", 0.5002, 0.8344, 0.5752], ["Si", 0.5002, 0.3341, 0.5748], ["Si", 0.6668, 0.6664, 0.5751], ["Si", 0.8328, 0.9999, 0.5749], ["Si", 0.6662, 0.1663, 0.5752], ["Si", 0.8333, 0.5005, 0.5751], ["Si", 0.0004, 0.8336, 0.5753], ["Si", 0.9999, 0.3343, 0.5752], ["C", 0.1667, 0.5, 0.5606], ["C", 0.3333, 0.8333, 0.5606], ["C", 0.1667, 1.0, 0.5606], ["C", 0.3333, 0.3333, 0.5606], ["C", 0.5, 0.6667, 0.5606], ["C", 0.5, 0.1667, 0.5606], ["C", 0.6667, 0.5, 0.5606], ["C", 0.8333, 0.8333, 0.5606], ["C", 0.6667, 1.0, 0.5606], ["C", 0.8333, 0.3333, 0.5606], ["C", 0.0, 0.6667, 0.5606], ["C", 0.0, 0.1667, 0.5606], ["Si", 0.1667, 0.5, 0.5168], ["Si", 0.3333, 0.8333, 0.5168], ["Si", 0.1667, 1.0, 0.5168], ["Si", 0.3333, 0.3333, 0.5168], ["Si", 0.5, 0.6667, 0.5168], ["Si", 0.5, 0.1667, 0.5168], ["Si", 0.6667, 0.5, 0.5168], ["Si", 0.8333, 0.8333, 0.5168], ["Si", 0.6667, 1.0, 0.5168], ["Si", 0.8333, 0.3333, 0.5168], ["Si", 0.0, 0.6667, 0.5168], ["Si", 0.0, 0.1667, 0.5168], ["C", 0.1667, 0.6667, 0.5023], ["C", 0.3333, 0.0, 0.5023], ["C", 0.1667, 0.1667, 0.5023], ["C", 0.3333, 0.5, 0.5023], ["C", 0.5, 0.8333, 0.5023], ["C", 0.5, 0.3333, 0.5023], ["C", 0.6667, 0.6667, 0.5023], ["C", 0.8333, 0.0, 0.5023], ["C", 0.6667, 0.1667, 0.5023], ["C", 0.8333, 0.5, 0.5023], ["C", 0.0, 0.8333, 0.5023], ["C", 0.0, 0.3333, 0.5023], ["Si", 0.1667, 0.6667, 0.4587], ["Si", 0.3333, 0.0, 0.4587], ["Si", 0.1667, 0.1667, 0.4587], ["Si", 0.3333, 0.5, 0.4587], ["Si", 0.5, 0.8333, 0.4587], ["Si", 0.5, 0.3333, 0.4587], ["Si", 0.6667, 0.6667, 0.4587], ["Si", 0.8333, 0.0, 0.4587], ["Si", 0.6667, 0.1667, 0.4587], ["Si", 0.8333, 0.5, 0.4587], ["Si", 0.0, 0.8333, 0.4587], ["Si", 0.0, 0.3333, 0.4587], ["C", 1.0, 0.5, 0.4442], ["C", 0.1667, 0.8333, 0.4442], ["C", 0.0, 0.0, 0.4442], ["C", 0.1667, 0.3333, 0.4442], ["C", 0.3333, 0.6667, 0.4442], ["C", 0.3333, 0.1667, 0.4442], ["C", 0.5, 0.5, 0.4442], ["C", 0.6667, 0.8333, 0.4442], ["C", 0.5, 1.0, 0.4442], ["C", 0.6667, 0.3333, 0.4442], ["C", 0.8333, 0.6667, 0.4442], ["C", 0.8333, 0.1667, 0.4442], ["Si", 1.0, 0.5, 0.4005], ["Si", 0.1667, 0.8333, 0.4005], ["Si", 0.0, 0.0, 0.4005], ["Si", 0.1667, 0.3333, 0.4005], ["Si", 0.3333, 0.6667, 0.4005], ["Si", 0.3333, 0.1667, 0.4005], ["Si", 0.5, 0.5, 0.4005], ["Si", 0.6667, 0.8333, 0.4005], ["Si", 0.5, 1.0, 0.4005], ["Si", 0.6667, 0.3333, 0.4005], ["Si", 0.8333, 0.6667, 0.4005], ["Si", 0.8333, 0.1667, 0.4005], ["C", 0.1667, 0.6667, 0.3859], ["C", 0.3333, 0.0, 0.3859], ["C", 0.1667, 0.1667, 0.3859], ["C", 0.3333, 0.5, 0.3859], ["C", 0.5, 0.8333, 0.3859], ["C", 0.5, 0.3333, 0.3859], ["C", 0.6667, 0.6667, 0.3859], ["C", 0.8333, 0.0, 0.3859], ["C", 0.6667, 0.1667, 0.3859], ["C", 0.8333, 0.5, 0.3859], ["C", 0.0, 0.8333, 0.3859], ["C", 0.0, 0.3333, 0.3859], ["H", 0.1667, 0.6667, 0.3612], ["H", 0.3333, 0.0, 0.3612], ["H", 0.1667, 0.1667, 0.3612], ["H", 0.3333, 0.5, 0.3612], ["H", 0.5, 0.8333, 0.3612], ["H", 0.5, 0.3333, 0.3612], ["H", 0.6667, 0.6667, 0.3612], ["H", 0.8333, 0.0, 0.3612], ["H", 0.6667, 0.1667, 0.3612], ["H", 0.8333, 0.5, 0.3612], ["H", 0.0, 0.8333, 0.3612], ["H", 0.0, 0.3333, 0.3612], ["Si", 0.9996, 0.4976, 0.9992], ["Si", 0.1683, 0.8358, 0.9992], ["Si", 0.9957, 0.9983, 0.0013], ["Si", 0.1629, 0.3303, 0.9991], ["Si", 0.3326, 0.6647, 0.9988], ["Si", 0.3282, 0.1621, 0.9992], ["Si", 0.4973, 0.4988, 0.9999], ["Si", 0.668, 0.8343, 0.9992], ["Si", 0.498, 0.9997, 0.0001], ["Si", 0.6658, 0.3307, 0.0003], ["Si", 0.8317, 0.6652, 0.9985], ["Si", 0.8336, 0.1664, 0.9997], ["C", 0.1662, 0.6666, 0.0133], ["C", 0.3332, 0.0004, 0.015], ["C", 0.1644, 0.1655, 0.0143], ["C", 0.3307, 0.4969, 0.0139], ["C", 0.4995, 0.8326, 0.0134], ["C", 0.4973, 0.3312, 0.0136], ["C", 0.6649, 0.6652, 0.0139], ["C", 0.831, 0.9994, 0.0152], ["C", 0.6657, 0.1653, 0.0144], ["C", 0.8326, 0.4994, 0.0137], ["C", 0.9981, 0.831, 0.0138], ["C", 0.9999, 0.3325, 0.0147], ["Si", 0.1667, 0.6667, 0.0575], ["Si", 0.3333, 0.0002, 0.0582], ["Si", 0.1664, 0.1668, 0.058], ["Si", 0.3327, 0.4993, 0.0578], ["Si", 0.4999, 0.8332, 0.0576], ["Si", 0.4994, 0.3329, 0.0578], ["Si", 0.6665, 0.6665, 0.0578], ["Si", 0.8328, 0.9999, 0.0583], ["Si", 0.6666, 0.1664, 0.0581], ["Si", 0.8334, 0.5002, 0.0577], ["Si", 0.9996, 0.8324, 0.0578], ["Si", 0.0003, 0.3333, 0.058], ["C", 0.1667, 0.5, 0.0726], ["C", 0.3333, 0.8333, 0.0726], ["C", 0.1667, 1.0, 0.0726], ["C", 0.3333, 0.3333, 0.0726], ["C", 0.5, 0.6667, 0.0726], ["C", 0.5, 0.1667, 0.0726], ["C", 0.6667, 0.5, 0.0726], ["C", 0.8333, 0.8333, 0.0726], ["C", 0.6667, 1.0, 0.0726], ["C", 0.8333, 0.3333, 0.0726], ["C", 0.0, 0.6667, 0.0726], ["C", 0.0, 0.1667, 0.0726], ["Si", 0.1667, 0.5, 0.1164], ["Si", 0.3333, 0.8333, 0.1164], ["Si", 0.1667, 1.0, 0.1164], ["Si", 0.3333, 0.3333, 0.1164], ["Si", 0.5, 0.6667, 0.1164], ["Si", 0.5, 0.1667, 0.1164], ["Si", 0.6667, 0.5, 0.1164], ["Si", 0.8333, 0.8333, 0.1164], ["Si", 0.6667, 1.0, 0.1164], ["Si", 0.8333, 0.3333, 0.1164], ["Si", 0.0, 0.6667, 0.1164], ["Si", 0.0, 0.1667, 0.1164], ["C", 0.1667, 0.6667, 0.1309], ["C", 0.3333, 0.0, 0.1309], ["C", 0.1667, 0.1667, 0.1309], ["C", 0.3333, 0.5, 0.1309], ["C", 0.5, 0.8333, 0.1309], ["C", 0.5, 0.3333, 0.1309], ["C", 0.6667, 0.6667, 0.1309], ["C", 0.8333, 0.0, 0.1309], ["C", 0.6667, 0.1667, 0.1309], ["C", 0.8333, 0.5, 0.1309], ["C", 0.0, 0.8333, 0.1309], ["C", 0.0, 0.3333, 0.1309], ["Si", 0.1667, 0.6667, 0.1745], ["Si", 0.3333, 0.0, 0.1745], ["Si", 0.1667, 0.1667, 0.1745], ["Si", 0.3333, 0.5, 0.1745], ["Si", 0.5, 0.8333, 0.1745], ["Si", 0.5, 0.3333, 0.1745], ["Si", 0.6667, 0.6667, 0.1745], ["Si", 0.8333, 0.0, 0.1745], ["Si", 0.6667, 0.1667, 0.1745], ["Si", 0.8333, 0.5, 0.1745], ["Si", 0.0, 0.8333, 0.1745], ["Si", 0.0, 0.3333, 0.1745], ["C", 1.0, 0.5, 0.189], ["C", 0.1667, 0.8333, 0.189], ["C", 0.0, 0.0, 0.189], ["C", 0.1667, 0.3333, 0.189], ["C", 0.3333, 0.6667, 0.189], ["C", 0.3333, 0.1667, 0.189], ["C", 0.5, 0.5, 0.189], ["C", 0.6667, 0.8333, 0.189], ["C", 0.5, 1.0, 0.189], ["C", 0.6667, 0.3333, 0.189], ["C", 0.8333, 0.6667, 0.189], ["C", 0.8333, 0.1667, 0.189], ["Si", 1.0, 0.5, 0.2327], ["Si", 0.1667, 0.8333, 0.2327], ["Si", 0.0, 0.0, 0.2327], ["Si", 0.1667, 0.3333, 0.2327], ["Si", 0.3333, 0.6667, 0.2327], ["Si", 0.3333, 0.1667, 0.2327], ["Si", 0.5, 0.5, 0.2327], ["Si", 0.6667, 0.8333, 0.2327], ["Si", 0.5, 1.0, 0.2327], ["Si", 0.6667, 0.3333, 0.2327], ["Si", 0.8333, 0.6667, 0.2327], ["Si", 0.8333, 0.1667, 0.2327], ["C", 0.1667, 0.6667, 0.2473], ["C", 0.3333, 0.0, 0.2473], ["C", 0.1667, 0.1667, 0.2473], ["C", 0.3333, 0.5, 0.2473], ["C", 0.5, 0.8333, 0.2473], ["C", 0.5, 0.3333, 0.2473], ["C", 0.6667, 0.6667, 0.2473], ["C", 0.8333, 0.0, 0.2473], ["C", 0.6667, 0.1667, 0.2473], ["C", 0.8333, 0.5, 0.2473], ["C", 0.0, 0.8333, 0.2473], ["C", 0.0, 0.3333, 0.2473], ["H", 0.1667, 0.6667, 0.272], ["H", 0.3333, 0.0, 0.272], ["H", 0.1667, 0.1667, 0.272], ["H", 0.3333, 0.5, 0.272], ["H", 0.5, 0.8333, 0.272], ["H", 0.5, 0.3333, 0.272], ["H", 0.6667, 0.6667, 0.272], ["H", 0.8333, 0.0, 0.272], ["H", 0.6667, 0.1667, 0.272], ["H", 0.8333, 0.5, 0.272], ["H", 0.0, 0.8333, 0.272], ["H", 0.0, 0.3333, 0.272], ["O", 0.4916, 0.65, 0.7823], ["O", 0.1873, 0.8573, 0.9621], ["O", 0.1475, 0.4776, 0.9091], ["O", 0.8353, 0.2989, 0.9082], ["Hf", 0.5173, 0.1964, 0.7006], ["Hf", 0.2721, 0.7076, 0.8192], ["O", 0.6885, 0.8411, 0.9616], ["Hf", 0.4519, 0.4545, 0.7625], ["Ti", 0.9312, 0.6295, 0.8279], ["O", 0.7357, 0.4865, 0.8373], ["O", 0.2573, 0.0386, 0.7783], ["Ti", 0.3255, 0.8528, 0.7039], ["O", 0.1607, 0.5318, 0.7834], ["O", 0.6471, 0.0375, 0.7585], ["O", 0.4976, 0.4967, 0.9606], ["O", 0.8469, 0.1719, 0.6702], ["O", 0.5681, 0.1357, 0.8153], ["O", 0.4254, 0.2634, 0.8514], ["O", 0.8889, 0.5425, 0.7332], ["O", 0.3528, 0.1978, 0.671], ["Ti", 0.7329, 0.436, 0.7624], ["N", 0.8168, 0.6621, 0.9576], ["O", 0.7778, 0.9744, 0.8574], ["Ti", 0.1073, 0.4837, 0.8683], ["O", 0.3113, 0.3273, 0.9109], ["O", 0.9893, 0.9148, 0.9102], ["O", 0.3537, 0.6887, 0.6713], ["N", 0.2513, 0.0629, 0.9026], ["O", 0.9798, 0.3118, 0.8493], ["O", 0.1027, 0.7367, 0.793], ["O", 0.0171, 0.0277, 0.7677], ["Hf", 0.3412, 0.5228, 0.9289], ["O", 0.4589, 0.3347, 0.7229], ["O", 0.1777, 0.9239, 0.8421], ["Hf", 0.1387, 0.1287, 0.9303], ["N", 0.354, 0.0114, 0.7256], ["O", 0.1579, 0.3203, 0.6711], ["O", 0.5079, 0.1532, 0.9121], ["O", 0.2627, 0.8299, 0.9067], ["O", 0.245, 0.5121, 0.8385], ["Ti", 0.4993, 0.6722, 0.6979], ["Ti", 0.9901, 0.6584, 0.6971], ["Ti", 0.5742, 0.3006, 0.8254], ["O", 0.9745, 0.9944, 0.6707], ["N", 0.6146, 0.4491, 0.9007], ["Ti", 0.8495, 0.0879, 0.7598], ["O", 0.3997, 0.8604, 0.7837], ["O", 0.8982, 0.7839, 0.8106], ["O", 0.4456, 0.812, 0.8454], ["O", 0.4853, 0.0095, 0.6728], ["O", 0.9868, 0.995, 0.9634], ["O", 0.1652, 0.1718, 0.7169], ["Ti", 0.4218, 0.2523, 0.8932], ["O", 0.4442, 0.6485, 0.8948], ["O", 0.6284, 0.678, 0.8415], ["Ti", 0.1454, 0.0178, 0.7402], ["O", 0.1578, 0.3242, 0.9602], ["O", 0.6435, 0.2568, 0.7395], ["Ti", 0.8315, 0.8237, 0.6995], ["O", 0.951, 0.2462, 0.7315], ["Ti", 0.3189, 0.3413, 0.6975], ["Ti", 0.826, 0.8246, 0.9373], ["O", 0.8782, 0.4831, 0.7902], ["Hf", 0.1138, 0.8528, 0.8842], ["Ti", 0.9724, 0.1629, 0.6981], ["Hf", 0.6667, 0.1244, 0.929], ["Ti", 0.6978, 0.7212, 0.8011], ["O", 0.2692, 0.3326, 0.7832], ["O", 0.6865, 0.5826, 0.7714], ["Ti", 0.941, 0.1271, 0.8644], ["O", 0.7148, 0.7465, 0.9016], ["N", 0.0907, 0.6339, 0.8503], ["Hf", 0.4841, 0.0975, 0.7721], ["O", 0.3391, 0.6525, 0.9616], ["O", 0.4734, 0.5019, 0.6704], ["O", 0.9973, 0.4833, 0.9617], ["O", 0.1627, 0.7015, 0.7267], ["O", 0.496, 0.008, 0.9618], ["N", 0.8532, 0.6843, 0.6734], ["O", 0.0037, 0.1741, 0.9046], ["Ti", 0.5737, 0.8185, 0.8744], ["O", 0.8457, 0.9901, 0.7196], ["Ti", 0.0573, 0.6025, 0.7632], ["Ti", 0.9735, 0.3321, 0.9365], ["O", 0.662, 0.8145, 0.6704], ["Ti", 0.7043, 0.6106, 0.8734], ["Ti", 0.5356, 0.8346, 0.7645], ["O", 0.1731, 0.8234, 0.6724], ["Ti", 0.6564, 0.4832, 0.9418], ["O", 0.3088, 0.1471, 0.9613], ["O", 0.0046, 0.8461, 0.7214], ["O", 0.4629, 0.7995, 0.7237], ["O", 0.6088, 0.9546, 0.9029], ["O", 0.7298, 0.8852, 0.7824], ["O", 0.3585, 0.5002, 0.7224], ["Hf", 0.1193, 0.3382, 0.8076], ["O", 0.9989, 0.5256, 0.6712], ["O", 0.0762, 0.1376, 0.833], ["N", 0.532, 0.3203, 0.7843], ["O", 0.6611, 0.3282, 0.67], ["Hf", 0.093, 0.9828, 0.809], ["N", 0.8357, 0.1752, 0.9605], ["O", 0.9245, 0.215, 0.7902], ["Ti", 0.3307, 0.9805, 0.9331], ["O", 0.6623, 0.3316, 0.9618], ["O", 0.6552, 0.6982, 0.72], ["O", 0.9027, 0.7006, 0.8682]]}, "structure_after_r2scan": {"lattice_angstrom": [[9.228, 5.328, 0.0], [-9.228, 5.328, 0.0], [0.0, 0.0, 43.279]], "sites_fractional": [["Si", 0.0001, 0.5029, 0.6335], ["Si", 0.1681, 0.8329, 0.634], ["Si", 0.9967, 0.9981, 0.6332], ["Si", 0.164, 0.3324, 0.633], ["Si", 0.3353, 0.6694, 0.6336], ["Si", 0.3357, 0.1709, 0.6331], ["Si", 0.4975, 0.5001, 0.6323], ["Si", 0.6666, 0.8321, 0.6326], ["Si", 0.5, 0.0015, 0.6343], ["Si", 0.6682, 0.3348, 0.6329], ["Si", 0.835, 0.6666, 0.6339], ["Si", 0.8338, 0.1668, 0.633], ["C", 0.1684, 0.6678, 0.619], ["C", 0.3333, 0.0015, 0.6198], ["C", 0.1659, 0.166, 0.6193], ["C", 0.3308, 0.5003, 0.6188], ["C", 0.5012, 0.8358, 0.6192], ["C", 0.5012, 0.3356, 0.6183], ["C", 0.6668, 0.6653, 0.6189], ["C", 0.8319, 0.9994, 0.6183], ["C", 0.6665, 0.1663, 0.6192], ["C", 0.8337, 0.5007, 0.6187], ["C", 0.002, 0.834, 0.6193], ["C", 0.9998, 0.3354, 0.6191], ["Si", 0.167, 0.6667, 0.5753], ["Si", 0.333, 0.0001, 0.5755], ["Si", 0.1665, 0.1662, 0.5753], ["Si", 0.3324, 0.5, 0.5751], ["Si", 0.5003, 0.8342, 0.5753], ["Si", 0.5003, 0.334, 0.5749], ["Si", 0.6669, 0.666, 0.5751], ["Si", 0.8327, 0.9996, 0.5749], ["Si", 0.6664, 0.166, 0.5753], ["Si", 0.8333, 0.5002, 0.5752], ["Si", 0.0005, 0.8334, 0.5754], ["Si", 0.0001, 0.334, 0.5752], ["C", 0.1667, 0.5, 0.5606], ["C", 0.3333, 0.8333, 0.5606], ["C", 0.1667, 1.0, 0.5606], ["C", 0.3333, 0.3333, 0.5606], ["C", 0.5, 0.6667, 0.5606], ["C", 0.5, 0.1667, 0.5606], ["C", 0.6667, 0.5, 0.5606], ["C", 0.8333, 0.8333, 0.5606], ["C", 0.6667, 1.0, 0.5606], ["C", 0.8333, 0.3333, 0.5606], ["C", 0.0, 0.6667, 0.5606], ["C", 0.0, 0.1667, 0.5606], ["Si", 0.1667, 0.5, 0.5168], ["Si", 0.3333, 0.8333, 0.5168], ["Si", 0.1667, 1.0, 0.5168], ["Si", 0.3333, 0.3333, 0.5168], ["Si", 0.5, 0.6667, 0.5168], ["Si", 0.5, 0.1667, 0.5168], ["Si", 0.6667, 0.5, 0.5168], ["Si", 0.8333, 0.8333, 0.5168], ["Si", 0.6667, 1.0, 0.5168], ["Si", 0.8333, 0.3333, 0.5168], ["Si", 0.0, 0.6667, 0.5168], ["Si", 0.0, 0.1667, 0.5168], ["C", 0.1667, 0.6667, 0.5023], ["C", 0.3333, 0.0, 0.5023], ["C", 0.1667, 0.1667, 0.5023], ["C", 0.3333, 0.5, 0.5023], ["C", 0.5, 0.8333, 0.5023], ["C", 0.5, 0.3333, 0.5023], ["C", 0.6667, 0.6667, 0.5023], ["C", 0.8333, 0.0, 0.5023], ["C", 0.6667, 0.1667, 0.5023], ["C", 0.8333, 0.5, 0.5023], ["C", 0.0, 0.8333, 0.5023], ["C", 0.0, 0.3333, 0.5023], ["Si", 0.1667, 0.6667, 0.4587], ["Si", 0.3333, 0.0, 0.4587], ["Si", 0.1667, 0.1667, 0.4587], ["Si", 0.3333, 0.5, 0.4587], ["Si", 0.5, 0.8333, 0.4587], ["Si", 0.5, 0.3333, 0.4587], ["Si", 0.6667, 0.6667, 0.4587], ["Si", 0.8333, 0.0, 0.4587], ["Si", 0.6667, 0.1667, 0.4587], ["Si", 0.8333, 0.5, 0.4587], ["Si", 0.0, 0.8333, 0.4587], ["Si", 0.0, 0.3333, 0.4587], ["C", 1.0, 0.5, 0.4442], ["C", 0.1667, 0.8333, 0.4442], ["C", 0.0, 0.0, 0.4442], ["C", 0.1667, 0.3333, 0.4442], ["C", 0.3333, 0.6667, 0.4442], ["C", 0.3333, 0.1667, 0.4442], ["C", 0.5, 0.5, 0.4442], ["C", 0.6667, 0.8333, 0.4442], ["C", 0.5, 1.0, 0.4442], ["C", 0.6667, 0.3333, 0.4442], ["C", 0.8333, 0.6667, 0.4442], ["C", 0.8333, 0.1667, 0.4442], ["Si", 1.0, 0.5, 0.4005], ["Si", 0.1667, 0.8333, 0.4005], ["Si", 0.0, 0.0, 0.4005], ["Si", 0.1667, 0.3333, 0.4005], ["Si", 0.3333, 0.6667, 0.4005], ["Si", 0.3333, 0.1667, 0.4005], ["Si", 0.5, 0.5, 0.4005], ["Si", 0.6667, 0.8333, 0.4005], ["Si", 0.5, 1.0, 0.4005], ["Si", 0.6667, 0.3333, 0.4005], ["Si", 0.8333, 0.6667, 0.4005], ["Si", 0.8333, 0.1667, 0.4005], ["C", 0.1667, 0.6667, 0.3859], ["C", 0.3333, 0.0, 0.3859], ["C", 0.1667, 0.1667, 0.3859], ["C", 0.3333, 0.5, 0.3859], ["C", 0.5, 0.8333, 0.3859], ["C", 0.5, 0.3333, 0.3859], ["C", 0.6667, 0.6667, 0.3859], ["C", 0.8333, 0.0, 0.3859], ["C", 0.6667, 0.1667, 0.3859], ["C", 0.8333, 0.5, 0.3859], ["C", 0.0, 0.8333, 0.3859], ["C", 0.0, 0.3333, 0.3859], ["H", 0.1667, 0.6667, 0.3612], ["H", 0.3333, 0.0, 0.3612], ["H", 0.1667, 0.1667, 0.3612], ["H", 0.3333, 0.5, 0.3612], ["H", 0.5, 0.8333, 0.3612], ["H", 0.5, 0.3333, 0.3612], ["H", 0.6667, 0.6667, 0.3612], ["H", 0.8333, 0.0, 0.3612], ["H", 0.6667, 0.1667, 0.3612], ["H", 0.8333, 0.5, 0.3612], ["H", 0.0, 0.8333, 0.3612], ["H", 0.0, 0.3333, 0.3612], ["Si", 0.0004, 0.4984, 0.9997], ["Si", 0.1697, 0.8359, 0.9995], ["Si", 0.9967, 0.9986, 0.0015], ["Si", 0.1636, 0.3303, 0.9995], ["Si", 0.3334, 0.6644, 0.999], ["Si", 0.3288, 0.1619, 0.9995], ["Si", 0.4981, 0.499, 0.0003], ["Si", 0.6691, 0.8344, 0.9994], ["Si", 0.4995, 0.9999, 0.0002], ["Si", 0.6662, 0.3312, 0.0006], ["Si", 0.8323, 0.6655, 0.9992], ["Si", 0.8343, 0.1669, 0.9999], ["C", 0.1672, 0.6668, 0.0134], ["C", 0.3345, 0.0005, 0.0151], ["C", 0.165, 0.1656, 0.0144], ["C", 0.3315, 0.497, 0.014], ["C", 0.5003, 0.8326, 0.0133], ["C", 0.4978, 0.3313, 0.0137], ["C", 0.6654, 0.6655, 0.0142], ["C", 0.8321, 0.9999, 0.0152], ["C", 0.6664, 0.1657, 0.0145], ["C", 0.8334, 0.4995, 0.0139], ["C", 0.9996, 0.8317, 0.0139], ["C", 0.0007, 0.3331, 0.0148], ["Si", 0.1669, 0.6667, 0.0575], ["Si", 0.3337, 0.0002, 0.0582], ["Si", 0.1663, 0.1667, 0.0581], ["Si", 0.3327, 0.4991, 0.0579], ["Si", 0.5001, 0.8331, 0.0576], ["Si", 0.4992, 0.3326, 0.0578], ["Si", 0.6665, 0.6665, 0.0579], ["Si", 0.8328, 0.0001, 0.0583], ["Si", 0.6666, 0.1664, 0.0581], ["Si", 0.8335, 0.5002, 0.0579], ["Si", 0.9997, 0.8325, 0.0579], ["Si", 0.0003, 0.3332, 0.0581], ["C", 0.1667, 0.5, 0.0726], ["C", 0.3333, 0.8333, 0.0726], ["C", 0.1667, 1.0, 0.0726], ["C", 0.3333, 0.3333, 0.0726], ["C", 0.5, 0.6667, 0.0726], ["C", 0.5, 0.1667, 0.0726], ["C", 0.6667, 0.5, 0.0726], ["C", 0.8333, 0.8333, 0.0726], ["C", 0.6667, 1.0, 0.0726], ["C", 0.8333, 0.3333, 0.0726], ["C", 0.0, 0.6667, 0.0726], ["C", 0.0, 0.1667, 0.0726], ["Si", 0.1667, 0.5, 0.1164], ["Si", 0.3333, 0.8333, 0.1164], ["Si", 0.1667, 1.0, 0.1164], ["Si", 0.3333, 0.3333, 0.1164], ["Si", 0.5, 0.6667, 0.1164], ["Si", 0.5, 0.1667, 0.1164], ["Si", 0.6667, 0.5, 0.1164], ["Si", 0.8333, 0.8333, 0.1164], ["Si", 0.6667, 1.0, 0.1164], ["Si", 0.8333, 0.3333, 0.1164], ["Si", 0.0, 0.6667, 0.1164], ["Si", 0.0, 0.1667, 0.1164], ["C", 0.1667, 0.6667, 0.1309], ["C", 0.3333, 0.0, 0.1309], ["C", 0.1667, 0.1667, 0.1309], ["C", 0.3333, 0.5, 0.1309], ["C", 0.5, 0.8333, 0.1309], ["C", 0.5, 0.3333, 0.1309], ["C", 0.6667, 0.6667, 0.1309], ["C", 0.8333, 0.0, 0.1309], ["C", 0.6667, 0.1667, 0.1309], ["C", 0.8333, 0.5, 0.1309], ["C", 0.0, 0.8333, 0.1309], ["C", 0.0, 0.3333, 0.1309], ["Si", 0.1667, 0.6667, 0.1745], ["Si", 0.3333, 0.0, 0.1745], ["Si", 0.1667, 0.1667, 0.1745], ["Si", 0.3333, 0.5, 0.1745], ["Si", 0.5, 0.8333, 0.1745], ["Si", 0.5, 0.3333, 0.1745], ["Si", 0.6667, 0.6667, 0.1745], ["Si", 0.8333, 0.0, 0.1745], ["Si", 0.6667, 0.1667, 0.1745], ["Si", 0.8333, 0.5, 0.1745], ["Si", 0.0, 0.8333, 0.1745], ["Si", 0.0, 0.3333, 0.1745], ["C", 1.0, 0.5, 0.189], ["C", 0.1667, 0.8333, 0.189], ["C", 0.0, 0.0, 0.189], ["C", 0.1667, 0.3333, 0.189], ["C", 0.3333, 0.6667, 0.189], ["C", 0.3333, 0.1667, 0.189], ["C", 0.5, 0.5, 0.189], ["C", 0.6667, 0.8333, 0.189], ["C", 0.5, 1.0, 0.189], ["C", 0.6667, 0.3333, 0.189], ["C", 0.8333, 0.6667, 0.189], ["C", 0.8333, 0.1667, 0.189], ["Si", 1.0, 0.5, 0.2327], ["Si", 0.1667, 0.8333, 0.2327], ["Si", 0.0, 0.0, 0.2327], ["Si", 0.1667, 0.3333, 0.2327], ["Si", 0.3333, 0.6667, 0.2327], ["Si", 0.3333, 0.1667, 0.2327], ["Si", 0.5, 0.5, 0.2327], ["Si", 0.6667, 0.8333, 0.2327], ["Si", 0.5, 1.0, 0.2327], ["Si", 0.6667, 0.3333, 0.2327], ["Si", 0.8333, 0.6667, 0.2327], ["Si", 0.8333, 0.1667, 0.2327], ["C", 0.1667, 0.6667, 0.2473], ["C", 0.3333, 0.0, 0.2473], ["C", 0.1667, 0.1667, 0.2473], ["C", 0.3333, 0.5, 0.2473], ["C", 0.5, 0.8333, 0.2473], ["C", 0.5, 0.3333, 0.2473], ["C", 0.6667, 0.6667, 0.2473], ["C", 0.8333, 0.0, 0.2473], ["C", 0.6667, 0.1667, 0.2473], ["C", 0.8333, 0.5, 0.2473], ["C", 0.0, 0.8333, 0.2473], ["C", 0.0, 0.3333, 0.2473], ["H", 0.1667, 0.6667, 0.272], ["H", 0.3333, 0.0, 0.272], ["H", 0.1667, 0.1667, 0.272], ["H", 0.3333, 0.5, 0.272], ["H", 0.5, 0.8333, 0.272], ["H", 0.5, 0.3333, 0.272], ["H", 0.6667, 0.6667, 0.272], ["H", 0.8333, 0.0, 0.272], ["H", 0.6667, 0.1667, 0.272], ["H", 0.8333, 0.5, 0.272], ["H", 0.0, 0.8333, 0.272], ["H", 0.0, 0.3333, 0.272], ["O", 0.4952, 0.645, 0.7827], ["O", 0.1888, 0.8568, 0.9624], ["O", 0.1505, 0.4744, 0.9091], ["O", 0.8398, 0.3015, 0.9087], ["Hf", 0.52, 0.1919, 0.7001], ["Hf", 0.2747, 0.7002, 0.8194], ["O", 0.6912, 0.841, 0.9618], ["Hf", 0.4553, 0.4487, 0.7625], ["Ti", 0.9346, 0.6264, 0.8284], ["O", 0.7408, 0.4834, 0.8376], ["O", 0.2611, 0.033, 0.7781], ["Ti", 0.3269, 0.848, 0.7035], ["O", 0.1614, 0.5243, 0.7839], ["O", 0.6498, 0.0322, 0.7588], ["O", 0.4988, 0.4958, 0.961], ["O", 0.8477, 0.1697, 0.6706], ["O", 0.5698, 0.129, 0.8155], ["O", 0.4319, 0.262, 0.8511], ["O", 0.8927, 0.5409, 0.733], ["O", 0.3544, 0.1943, 0.6712], ["Ti", 0.7379, 0.4325, 0.7614], ["N", 0.8175, 0.6624, 0.9583], ["O", 0.7804, 0.964, 0.8571], ["Ti", 0.1051, 0.4743, 0.8683], ["O", 0.3152, 0.3257, 0.9116], ["O", 0.994, 0.9114, 0.9108], ["O", 0.3544, 0.685, 0.6715], ["N", 0.2539, 0.0613, 0.9028], ["O", 0.9783, 0.3031, 0.849], ["O", 0.1049, 0.7295, 0.7934], ["O", 0.0225, 0.0246, 0.7677], ["Hf", 0.3438, 0.5216, 0.9294], ["O", 0.4594, 0.3269, 0.7234], ["O", 0.1788, 0.9181, 0.8421], ["Hf", 0.1398, 0.1276, 0.9303], ["N", 0.355, 0.006, 0.7254], ["O", 0.159, 0.3177, 0.6714], ["O", 0.5111, 0.1551, 0.9129], ["O", 0.2666, 0.8286, 0.9076], ["O", 0.2454, 0.504, 0.8393], ["Ti", 0.5017, 0.6691, 0.6977], ["Ti", 0.993, 0.6551, 0.6966], ["Ti", 0.5801, 0.2968, 0.8253], ["O", 0.9763, 0.993, 0.6708], ["N", 0.618, 0.4477, 0.9008], ["Ti", 0.8527, 0.083, 0.7596], ["O", 0.4042, 0.8544, 0.7845], ["O", 0.9013, 0.7793, 0.8107], ["O", 0.4444, 0.8041, 0.8464], ["O", 0.4875, 0.0055, 0.6728], ["O", 0.9884, 0.995, 0.9635], ["O", 0.1676, 0.1693, 0.7171], ["Ti", 0.4225, 0.2485, 0.893], ["O", 0.4531, 0.6486, 0.896], ["O", 0.6309, 0.6742, 0.8415], ["Ti", 0.1491, 0.0132, 0.7396], ["O", 0.1577, 0.3234, 0.9604], ["O", 0.6456, 0.2503, 0.7392], ["Ti", 0.8332, 0.822, 0.6989], ["O", 0.9541, 0.2426, 0.7317], ["Ti", 0.3223, 0.3374, 0.6974], ["Ti", 0.8294, 0.8253, 0.9378], ["O", 0.8796, 0.4757, 0.7897], ["Hf", 0.1191, 0.8509, 0.8845], ["Ti", 0.9753, 0.1612, 0.6977], ["Hf", 0.6701, 0.1251, 0.9286], ["Ti", 0.7002, 0.7161, 0.801], ["O", 0.2755, 0.3289, 0.7841], ["O", 0.6888, 0.5766, 0.7714], ["Ti", 0.9434, 0.1196, 0.8637], ["O", 0.7207, 0.7438, 0.902], ["N", 0.0928, 0.6275, 0.8505], ["Hf", 0.4875, 0.0937, 0.7723], ["O", 0.3394, 0.6504, 0.9618], ["O", 0.4754, 0.499, 0.6706], ["O", 0.9991, 0.486, 0.962], ["O", 0.1644, 0.6983, 0.7268], ["O", 0.5008, 0.0096, 0.9618], ["N", 0.8549, 0.6815, 0.6737], ["O", 0.0055, 0.1696, 0.9036], ["Ti", 0.5785, 0.816, 0.8745], ["O", 0.8504, 0.9877, 0.72], ["Ti", 0.0599, 0.5968, 0.7632], ["Ti", 0.9763, 0.3356, 0.9373], ["O", 0.6638, 0.813, 0.6706], ["Ti", 0.7076, 0.6079, 0.8736], ["Ti", 0.5391, 0.8298, 0.7645], ["O", 0.1732, 0.8204, 0.6726], ["Ti", 0.6585, 0.4855, 0.9419], ["O", 0.3086, 0.1455, 0.9616], ["O", 0.0055, 0.8427, 0.721], ["O", 0.4643, 0.7949, 0.7237], ["O", 0.6174, 0.9564, 0.9024], ["O", 0.7331, 0.8809, 0.7825], ["O", 0.3637, 0.4965, 0.7227], ["Hf", 0.1227, 0.3321, 0.8078], ["O", 0.0001, 0.5217, 0.6713], ["O", 0.0816, 0.1327, 0.8331], ["N", 0.5355, 0.3147, 0.7845], ["O", 0.6628, 0.3276, 0.6703], ["Hf", 0.0968, 0.9777, 0.8086], ["N", 0.8371, 0.1761, 0.9605], ["O", 0.9279, 0.2069, 0.7906], ["Ti", 0.3326, 0.9794, 0.934], ["O", 0.6631, 0.3347, 0.9621], ["O", 0.6584, 0.6976, 0.7202], ["O", 0.9078, 0.6962, 0.8686]]}, "definitions": "The barrier for holes is the channel's valence edge less the insulator's, and that for electrons is the insulator's conduction edge less the channel's. By our own rule, the glass's valence edge passes over one filled level for every 20 anions, which in oxides usually puts it 0.2 to 0.7 eV under the highest, and with nitrogen can put it further. Its conduction edge passes over up to as many empty levels that are spread over fewer than ten atoms.", "run_times": ["r²SCAN and HSE06 on the channel's crystal (8 atoms): 8 s on 16 vCPUs (Intel Xeon).", "melt, quench and vibrations of the glass with PET-MAD, 6 runs (105 atoms): 2,094 to 2,647 s each on 4 vCPUs (AMD EPYC).", "r²SCAN relaxation of the glass in the DFT code, 6 runs (105 atoms): 173 to 1,359 s each on 16 vCPUs (AMD EPYC, Intel Xeon).", "levels of the glass in the DFT code, once with HSE06 and twice with dielectric-dependent PBE0, 6 runs (105 atoms): 289 to 811 s each on 16 vCPUs (AMD EPYC, Intel Xeon).", "melt and quench of the insulator on the channel with PET-MAD, 10 runs (275 atoms): 586 to 1,307 s each on 16 vCPUs (AMD EPYC, Intel Xeon).", "r²SCAN relaxation of the stack in the DFT code, 10 runs (371 atoms): 174 to 463 s each on 16 vCPUs (AMD EPYC, Intel Xeon)."]}